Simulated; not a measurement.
{"material": "amorphous Ta₅₀Ti₂₆Hf₂₄ oxide", "family": "amorphous high-κ oxides", "design": {"base": "Ta", "second": "Ti", "second_percent": 26, "third": "Hf", "third_percent": 24, "fourth": null, "fourth_percent": 0, "nitrogen": 0}, "nominal_atomic_percent": {"Hf": 7.38, "O": 69.23, "Ta": 15.38, "Ti": 8.0}, "method": "One cell of this glass, which learned potentials quenched from the melt and DFT then relaxed. One cell's values scatter about the glass's. Springs kept the hot anions from pairing. So fast a quench leaves more disorder than a real glass has, and the composition may really crystallise or unmix. VASP then calculated the cells in r²SCAN+rVV10 at one k-point, without spin. A cell counts as relaxed if no force is over 0.15 eV/Å. A learned potential proposes how the ions follow a strain or a field, and directions in which it slides are pinned. That can leave one cell's modulus a fifth too high. The moduli are Voigt's averages, an upper bound. Neighbours are counted within 1.32 times the cation's usual distance to its three nearest anions, and their means are over the cations. The mean bond length averages each kind of bond's median. The formation energy is from the elements' crystals and molecules, whose runs had their own cutoff and k-meshes, with no correction. The electrons' responses are plain r²SCAN's. The spectrum is of independent electrons on a finer mesh, with the empty bands raised by HSE06's shift. Tauc's line is fitted where α is 30,000 to 200,000 per cm, and no gap is given where it ends well below the cells' lowest transitions. The index is at 633 nm, from ε∞ in a finite field, with that spectrum's dispersion.", "check_against_measurements": {"summary": "Against measurements on dense films and bulk glasses of oxides and oxynitrides, this method's mean error, and its root-mean-square error in a change, were: density 1% low and 5% (45 cases); Young's modulus 18% low and 21% (29 cases); index 1% high and 3% (34 cases); dielectric constant κ 3% low and 37% (76 cases); Tauc gap 13% low and 23% (31 cases, and 1 with no value). Over amorphous materials of all sorts, they were 1% high and 2% for 50 bond lengths, and 1% high and 13% for 53 coordination numbers. No formation energy or thermal conductivity was compared.", "properties": {"density": {"bar": "met", "least_change_taken_as_resolved": "12%"}, "Young's modulus": {"bar": "missed, with an error in a change of 21% (23% among films), against a bar of 11% and 64% for predicting no change", "least_change_taken_as_resolved": "26%"}, "refractive index": {"bar": "missed, with an error in a change of 4.1% among films, against a bar of 3.5% and 19% for predicting no change", "least_change_taken_as_resolved": "7%"}, "dielectric constant κ": {"bar": "missed, with an error in a change of 37% (45% among films), against a bar of 15% and 90% for predicting no change", "least_change_taken_as_resolved": "57%"}, "Tauc gap": {"bar": "missed, with an error in a change of 23%, against a bar of 9% and 39% for predicting no change", "least_change_taken_as_resolved": "26%"}, "mean bond length": {"bar": "missed, with an error in a change of 2.7% among films, against a bar of 2% and 22% for predicting no change", "least_change_taken_as_resolved": "4%"}, "mean coordination number": {"bar": "missed, with an error in a change of 13% (15% among films), against a bar of 10% and 69% for predicting no change", "least_change_taken_as_resolved": "17%"}}}, "atoms_in_the_cell": {"Hf": 8, "O": 72, "Ta": 16, "Ti": 8}, "density_g_per_cm3": 7.238, "youngs_modulus_gpa": 108.374, "mean_coordination": 5.969, "mean_bond_length_angstrom": 2.002, "formation_energy_ev_per_atom": -3.241, "bulk_modulus_gpa": 98.01, "shear_modulus_gpa": 41.185, "failures": [], "structure_from_the_learned_potential": {"cubic_cell_side_angstrom": 11.08, "positions_angstrom": {"Hf": [[0.208, 2.099, 8.183], [3.987, 1.215, 6.775], [8.254, 3.777, 9.821], [3.963, 8.011, 3.261], [0.088, 10.133, 10.545], [9.357, 9.002, 4.783], [0.714, 8.501, 2.391], [7.819, 9.151, 10.672]], "O": [[0.376, 2.672, 6.076], [4.635, 10.033, 3.879], [2.266, 1.473, 8.034], [10.897, 6.452, 1.868], [1.091, 3.978, 8.143], [2.237, 6.994, 2.525], [6.35, 3.402, 3.878], [10.077, 0.876, 7.055], [4.167, 8.935, 1.461], [0.937, 10.641, 1.323], [3.691, 7.893, 7.786], [4.64, 0.956, 8.76], [2.819, 5.692, 6.963], [0.118, 7.947, 4.373], [2.931, 1.276, 2.501], [5.463, 7.999, 5.149], [4.311, 1.468, 4.661], [3.182, 10.56, 10.37], [7.459, 4.03, 1.617], [5.869, 8.661, 10.185], [10.041, 1.198, 1.876], [3.661, 5.507, 9.336], [1.217, 3.513, 2.277], [6.225, 6.784, 7.304], [5.619, 2.691, 6.548], [0.41, 8.315, 0.407], [7.794, 10.007, 6.373], [9.078, 5.32, 10.759], [9.383, 10.338, 0.369], [7.952, 2.017, 10.932], [2.591, 0.008, 5.87], [10.238, 9.143, 6.555], [3.196, 3.091, 6.148], [6.103, 3.311, 9.952], [7.989, 4.578, 5.54], [4.927, 3.129, 1.282], [0.819, 5.175, 0.036], [5.345, 10.791, 6.416], [5.64, 0.932, 0.203], [9.342, 6.711, 7.654], [3.16, 4.793, 0.969], [5.912, 5.619, 0.1], [7.234, 10.725, 9.273], [4.96, 5.207, 5.529], [9.839, 9.212, 2.715], [2.252, 9.506, 3.362], [8.234, 7.428, 5.326], [0.704, 0.846, 9.775], [0.919, 5.272, 5.08], [8.126, 5.778, 3.162], [9.597, 0.014, 4.335], [0.897, 1.07, 3.887], [7.213, 10.051, 1.276], [3.117, 7.388, 5.043], [7.606, 1.771, 8.149], [7.713, 4.469, 7.977], [5.488, 6.826, 2.59], [3.558, 2.949, 9.907], [3.524, 3.89, 3.571], [9.462, 7.95, 9.932], [7.471, 1.246, 2.597], [1.984, 1.989, 0.457], [9.867, 2.931, 9.181], [9.606, 10.073, 8.861], [8.314, 1.939, 5.666], [7.539, 9.779, 3.818], [1.027, 7.429, 7.08], [9.68, 3.096, 3.822], [2.912, 7.657, 10.347], [7.869, 7.507, 0.886], [0.469, 6.693, 9.274], [0.924, 9.168, 8.98]], "Ta": [[6.702, 2.253, 1.246], [2.42, 6.845, 8.63], [8.462, 0.011, 7.742], [4.493, 4.444, 10.62], [1.722, 4.149, 6.427], [4.139, 8.973, 10.749], [10.134, 1.692, 4.976], [10.554, 8.239, 8.173], [6.124, 9.732, 5.124], [8.664, 10.748, 2.219], [0.804, 1.381, 1.973], [2.98, 0.126, 4.073], [6.936, 6.134, 1.645], [7.878, 6.175, 6.676], [2.741, 1.272, 9.88], [10.526, 6.533, 10.985]], "Ti": [[1.353, 7.016, 5.344], [6.203, 1.284, 9.627], [4.8, 3.475, 4.823], [7.346, 3.056, 6.713], [8.062, 4.068, 3.64], [4.553, 6.744, 6.382], [1.386, 5.305, 1.716], [3.211, 3.104, 2.015]]}}, "structure_relaxed_by_dft": {"cubic_cell_side_angstrom": 11.036, "positions_angstrom": {"Hf": [[0.33, 1.739, 7.966], [4.019, 1.054, 6.719], [8.272, 3.521, 9.509], [3.948, 7.91, 3.334], [0.051, 10.071, 10.457], [9.282, 9.011, 4.652], [0.702, 8.476, 2.331], [7.775, 9.158, 10.619]], "O": [[0.417, 2.661, 6.003], [4.751, 9.852, 3.902], [2.34, 1.238, 7.959], [10.718, 6.371, 1.803], [0.998, 3.659, 8.238], [2.169, 6.935, 2.438], [6.57, 3.31, 4.482], [10.35, 0.595, 6.611], [4.237, 8.836, 1.53], [0.912, 10.58, 1.304], [3.556, 7.946, 7.728], [4.608, 0.726, 8.736], [2.717, 5.632, 7.175], [0.005, 7.84, 4.228], [2.88, 1.269, 2.543], [5.227, 7.819, 5.145], [4.422, 1.415, 4.638], [3.225, 10.619, 10.584], [7.207, 4.121, 1.935], [5.862, 8.697, 10.105], [10.007, 1.248, 1.862], [3.599, 5.633, 9.438], [1.205, 3.523, 2.276], [6.038, 6.869, 7.435], [5.474, 2.6, 6.648], [0.339, 8.268, 0.376], [7.825, 10.268, 6.401], [9.118, 5.108, 10.387], [9.298, 10.426, 0.31], [8.23, 2.218, 0.025], [2.591, 10.993, 5.708], [10.205, 9.068, 6.36], [3.116, 3.022, 6.116], [6.224, 3.245, 10.09], [8.081, 4.861, 5.533], [4.854, 3.058, 1.203], [0.798, 5.282, 10.995], [5.282, 10.519, 6.41], [5.799, 0.862, 0.197], [9.194, 6.867, 7.601], [3.115, 4.748, 0.943], [5.886, 5.608, 0.153], [7.417, 10.773, 9.197], [4.929, 5.102, 5.742], [9.779, 9.215, 2.62], [2.287, 9.405, 3.324], [7.772, 7.822, 5.498], [0.809, 0.831, 9.793], [0.778, 5.197, 5.256], [8.206, 5.955, 3.167], [9.418, 0.035, 4.201], [0.789, 1.104, 3.827], [7.182, 9.855, 1.321], [2.968, 7.108, 4.994], [7.285, 1.926, 8.13], [7.539, 4.511, 7.845], [5.555, 6.845, 2.613], [3.677, 2.937, 9.7], [3.673, 3.912, 3.55], [9.475, 8.172, 9.804], [7.375, 1.272, 2.495], [2.065, 2.057, 0.46], [9.593, 2.192, 8.694], [9.867, 10.303, 8.64], [8.474, 1.935, 6.044], [7.442, 9.756, 3.802], [1.001, 7.458, 7.019], [9.535, 3.127, 3.887], [2.853, 7.747, 10.409], [8.12, 7.319, 0.687], [0.317, 6.684, 9.156], [1.068, 9.057, 8.927]], "Ta": [[6.716, 2.336, 1.116], [2.287, 6.987, 8.707], [8.571, 0.43, 7.625], [4.458, 4.463, 10.591], [1.686, 4.108, 6.573], [4.158, 8.994, 10.792], [10.227, 1.642, 4.861], [10.522, 8.351, 8.045], [6.27, 9.44, 5.262], [8.601, 10.769, 2.182], [0.816, 1.384, 1.91], [3.214, 0.012, 3.984], [6.978, 6.153, 1.654], [7.684, 6.297, 6.757], [2.795, 1.278, 9.854], [10.312, 6.532, 10.885]], "Ti": [[1.191, 6.946, 5.299], [6.161, 1.158, 9.498], [4.731, 3.443, 4.956], [7.184, 3.174, 6.463], [8.077, 4.228, 3.727], [4.388, 6.716, 6.469], [1.291, 5.324, 1.66], [3.199, 3.117, 2.024]]}}, "run_times": ["melt and quench on the learned potential PET-MAD-S 1.6 (with VASP's single points, to correct its pressure), 6 runs (101 to 104 atoms): 5,387 to 11,452 s each on 4 vCPUs (AMD EPYC, Intel Xeon).", "r²SCAN+rVV10 relaxation in VASP, 6 runs (101 to 104 atoms): 2,094 to 12,176 s each on 16 vCPUs (AMD EPYC, Intel Xeon).", "r²SCAN response to a field in VASP, 4 runs (101 to 104 atoms): 1,312 to 2,455 s each on 16 vCPUs (AMD EPYC, Intel Xeon).", "r²SCAN+rVV10 force constants in VASP, 4 runs (101 to 104 atoms): 711 to 1,187 s each on 16 vCPUs (AMD EPYC, Intel Xeon).", "r²SCAN+rVV10 elastic constants in VASP, with no result: 1,483 s on 16 vCPUs (AMD EPYC).", "HSE06 levels in VASP, 4 runs (101 to 104 atoms): 214 to 372 s each on 16 vCPUs (AMD EPYC, Intel Xeon).", "r²SCAN optical spectrum in VASP, 4 runs (101 to 104 atoms): 605 to 977 s each on 16 vCPUs (AMD EPYC, Intel Xeon).", "r²SCAN response to a field in VASP (again, by damped steps, as the Born charges had missed their sum rule) (104 atoms): 4,274 s on 16 vCPUs (AMD EPYC).", "r²SCAN+rVV10 elastic constants in VASP, 4 runs (104 atoms): 941 to 1,856 s each on 16 vCPUs (AMD EPYC, Intel Xeon)."]}